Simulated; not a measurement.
{"subject": "InP with Tl on 3.12% of the In sites (6.1×10²⁰ cm⁻³)", "series": ["Dopants on 3.12% of the In sites of InP (6.1×10²⁰ cm⁻³)", "Tl on In in InP"], "host": {"name": "InP", "space_group": "F-43m", "conventional_vectors_ang": {"a": [5.886, 0.0, 0.0], "b": [0.0, 5.886, 0.0], "c": [0.0, 0.0, 5.886]}, "about": "Its lattice was relaxed beforehand in our DFT code, with r²SCAN+rVV10.", "conduction_edge_at": "Γ", "valence_edge_at": "Γ"}, "cell": {"about": "One neutral dopant in a periodic cell with the undoped lattice, so the dopants form an ordered array, all of them substitutional, with no pairs, clusters or compensating defects. It doesn't show whether so much can be dissolved, or how much of it would be active in a real sample. In particular, one neutral dopant can't form a negative DX centre by taking another's electron.", "formula": "In31P32Tl", "nearest_dopants_apart_ang": 11.8, "vectors_ang": [[11.771, 0.0, 0.0], [0.0, 11.771, 0.0], [0.0, 0.0, 11.771]]}, "structure": {"method": "r²SCAN in VASP 6.6.1 (our patched build), on a k-mesh of 3×3×3, through Γ, with our own optimiser. PBEsol first relaxed 6 starts with no symmetry in a cell of 64 atoms: the dopant on its site, with its neighbours moved out or in, with a bond broken in either of two ways, and shaken. r²SCAN then relaxed the lowest few there, each with the symmetry that it nearly had, and the best once more with no symmetry and a bond stretched. A form with less symmetry is taken only if it's lower by about 0.03 eV. In r²SCAN, a dopant whose valence differs from the replaced atom's began with a moment, and unless one is given lost it, or was lower without it. A hybrid's own relaxation, which wasn't run, might trap a carrier that this leaves free.", "site": "In site, beside 4 P", "point_group": "-43m", "keeps_the_site's_symmetry": true, "dopant's_move_ang": 0.0, "bonds_ang": ["P 2.592", "P 2.592", "P 2.592", "P 2.592"], "the_replaced_atom's_bonds_ang": ["P 2.549", "P 2.549", "P 2.549", "P 2.549"], "atoms_near_the_dopant_ang": ["Tl 0.000 0.000 0.000", "P 1.496 1.496 1.496", "P 1.496 -1.496 -1.497", "P -1.496 1.496 -1.497", "P -1.496 -1.496 1.496", "In 0.001 2.949 -2.949", "In 0.001 -2.949 2.949", "In -0.001 -2.949 -2.949", "In 2.949 0.001 -2.949", "In 2.949 -2.949 0.001", "In -2.949 0.001 2.949", "In -2.949 -0.001 -2.949", "In -2.949 2.949 0.001", "In -2.949 -2.949 -0.001", "In -0.001 2.949 2.949", "In 2.949 -0.001 2.949", "In 2.949 2.949 -0.001"]}, "lattice_strain": {"method": "r²SCAN in VASP 6.6.1 (our patched build): the doped cell's stress, less the undoped cell's and corrected for the plane waves' cutoff and the forces left on its atoms, over the host's stiffness. This is the strain that would free the cell, to first order, averaged over the dopant's orientations. It includes the free carriers' own effect. The bands below are at the undoped lattice, and the gap's further change is the undoped host's under this strain, in r²SCAN.", "known_error": "Against measured lattices, for 17 dopants in Si, Ge, diamond, GaAs, GaSb and two oxides, the median error in the strain over the dopants' density was 0.25 Å³, or 9%, with every sign right, which passed our check. In those oxides, Nb's in SrTiO₃ was 1% too large, and Sn's in In₂O₃ 37% too small. It has no layered host.", "mean_linear_strain_percent": 0.064, "linear_strain_over_the_dopants'_density_ang3": 1.05, "gap's_further_change_eV": -0.011}, "bands": {"method": "Each method is a self-consistent run in VASP 6.6.1 (our patched build) on the structure above, with a Gaussian smearing of 0.08 eV and no spin–orbit coupling. Our own script unfolds its orbitals by projecting them on the host's Bloch states. A doped cell's band edge is where most of the weight of the host's edge state has gone, so the dopant's own states may lie in the gap beyond it. Where the dopant splits degenerate states, an edge or valley is the mean of those that fold onto one k-point of the cell. Changes are from the same cell with no dopant, and an edge's own shift is against the mean potential at the cores of the host's atoms beyond the dopant's neighbours. A share on an atom is that of the weight within all the atoms' spheres. Carriers count as free where over half of their orbital (or 35%, if that gives a whole number of them) lies on the host's few states nearest the edge, or nearly all on its nearest dozen, and the edge itself holds some. Two filled orbitals that share one such state evenly count as one. The plane waves reach 330 eV, with the PAW files In_d_GW, P_GW and Tl_d_GW. The array folds host states near the conduction edge onto each other, and the dopant's self-consistent potential mixes them. The scattering potential is the root-mean-square matrix element between those that first become nearly level, about 0.90 eV from the edge and 0.93 Å⁻¹ apart, times the cell's volume. Where a second band is nearly level at the same wavevector, the mean includes the element with it too, which may be zero by symmetry. In the Born approximation the rate of scattering between them goes as its square. It isn't a mobility, and says nothing of scattering between other states. It's left out where the dopant mixes them strongly with further levels.", "known_error": "For 11 isovalent dopants in tetrahedral hosts and In₂O₃, HSE06's change of gap, with the lattice free, always had the measured sign, and a median error of 0.02 eV, or 18% (15 to 34% in the meta-GGAs). It missed our check on the differences between one host's dopants. In our tests on F in ZnO and Al in Si, a cutoff of 620 eV with finer grids moved the meta-GGAs' change of gap, Fermi level and mass by at most 1%. For Al in 54 atoms of Si, a finer k-mesh moved HSE06's by 3%, 1% and under 1%. The array's shape matters. For 147 dopants in two shapes of cell, scaled to one concentration, r²SCAN's change of gap differed by a median of 0.012 eV (28% of it), and for one in ten by over 0.04 eV, or more than its own size. ", "HSE06, a screened hybrid": {"k_mesh": "2×2×2, shifted off Γ", "spin": "It was run without spin.", "outcome": "It gives no free carriers.", "undoped_gap_eV": 1.393, "gap_change_eV": -0.059, "conduction_edge": {"shift_eV": -0.044, "weight_kept_percent": 98, "on_the_dopant_percent": 3.2}, "valence_edge": {"shift_eV": 0.015, "weight_kept_percent": 100, "on_the_dopant_percent": 1.0}, "gap_between_the_cell's_filled_and_empty_bands_at_the_k_points_run_eV": 1.334, "conduction_band_at_the_level_that_one_electron_for_each_dopant_would_reach": {"slope_over_the_undoped_band's": 0.98, "at_each_pair_of_k_points": [0.99, 0.99, 0.98, 0.96], "with_only_the_seven_nearest_put_down_to_the_array": 0.97, "with_the_array's_own_slowing": 0.94, "weight_kept_percent": 97, "on_the_dopant_percent": 5.4, "mostly_in_its_shell": "s", "on_the_replaced_atom_when_undoped_percent": 1.8}, "scattering_potential_for_electrons_eV_ang3": 68.0}, "r²SCAN, a meta-GGA": {"k_mesh": "6×6×6, shifted off Γ", "spin": "It was run without spin.", "outcome": "It gives no free carriers.", "gap_change_eV": -0.062, "conduction_edge": {"shift_eV": -0.048, "weight_kept_percent": 98, "on_the_dopant_percent": 3.4}, "valence_edge": {"shift_eV": 0.014, "weight_kept_percent": 100, "on_the_dopant_percent": 1.0}, "gap_between_the_cell's_filled_and_empty_bands_at_the_k_points_run_eV": 1.014, "conduction_band_at_the_level_that_one_electron_for_each_dopant_would_reach": {"slope_over_the_undoped_band's": 0.97, "at_each_pair_of_k_points": [0.99, 0.98, 0.98, 0.94], "with_only_the_seven_nearest_put_down_to_the_array": 0.96, "with_the_array's_own_slowing": 0.92, "weight_kept_percent": 97, "on_the_dopant_percent": 5.3, "mostly_in_its_shell": "s", "on_the_replaced_atom_when_undoped_percent": 1.9}, "scattering_potential_for_electrons_eV_ang3": 75.0}, "TASK, a meta-GGA made for band gaps": {"k_mesh": "6×6×6, shifted off Γ", "spin": "It was run without spin.", "outcome": "It gives no free carriers.", "gap_change_eV": -0.11, "conduction_edge": {"shift_eV": -0.094, "weight_kept_percent": 89, "on_the_dopant_percent": 8.4, "split_between": [{"shift_eV": -0.094, "weight_percent": 89}, {"shift_eV": 0.328, "weight_percent": 10}]}, "valence_edge": {"shift_eV": 0.016, "weight_kept_percent": 100, "on_the_dopant_percent": 1.0}, "gap_between_the_cell's_filled_and_empty_bands_at_the_k_points_run_eV": 1.704, "conduction_band_at_the_level_that_one_electron_for_each_dopant_would_reach": {"slope_over_the_undoped_band's": 1.0, "with_only_the_seven_nearest_put_down_to_the_array": 1.0, "with_the_array's_own_slowing": 1.0, "weight_kept_percent": 96, "on_the_dopant_percent": 7.0, "mostly_in_its_shell": "s", "on_the_replaced_atom_when_undoped_percent": 1.7}}, "LAK, a meta-GGA made for gaps and bonding": {"k_mesh": "6×6×6, shifted off Γ", "spin": "It was run without spin.", "outcome": "It gives no free carriers.", "gap_change_eV": -0.084, "conduction_edge": {"shift_eV": -0.068, "weight_kept_percent": 95, "on_the_dopant_percent": 5.4}, "valence_edge": {"shift_eV": 0.016, "weight_kept_percent": 100, "on_the_dopant_percent": 1.0}, "gap_between_the_cell's_filled_and_empty_bands_at_the_k_points_run_eV": 1.515, "conduction_band_at_the_level_that_one_electron_for_each_dopant_would_reach": {"slope_over_the_undoped_band's": 0.97, "at_each_pair_of_k_points": [0.97, 0.96, 0.94, 0.99], "with_only_the_seven_nearest_put_down_to_the_array": 0.97, "with_the_array's_own_slowing": 0.97, "weight_kept_percent": 96, "on_the_dopant_percent": 7.0, "mostly_in_its_shell": "s", "on_the_replaced_atom_when_undoped_percent": 1.9}, "scattering_potential_for_electrons_eV_ang3": 120.0}}, "run_times": ["PBEsol relaxation of a doped cell in VASP, 6 runs (64 atoms): 241 to 458 s each on 8 vCPUs (AMD EPYC).", "r²SCAN relaxation of a doped cell in VASP (64 atoms): 586 s on 16 vCPUs (AMD EPYC).", "r²SCAN relaxation of a doped cell in VASP (64 atoms): 1,643 s on 32 vCPUs (AMD EPYC).", "r²SCAN stress of the doped cell in VASP (64 atoms): 1,324 s on 32 vCPUs (AMD EPYC).", "r²SCAN stress of the undoped cell in VASP (64 atoms): 1,333 s on 32 vCPUs (AMD EPYC).", "r²SCAN bands of the doped cell in VASP (64 atoms): 1,239 s on 32 vCPUs (AMD EPYC).", "r²SCAN bands of the undoped cell in VASP (64 atoms): 1,110 s on 32 vCPUs (AMD EPYC).", "TASK bands of the doped cell in VASP (64 atoms): 1,206 s on 32 vCPUs (Intel Xeon).", "TASK bands of the undoped cell in VASP (64 atoms): 1,050 s on 32 vCPUs (AMD EPYC).", "LAK bands of the doped cell in VASP (64 atoms): 954 s on 32 vCPUs (AMD EPYC).", "LAK bands of the undoped cell in VASP (64 atoms): 1,338 s on 32 vCPUs (AMD EPYC).", "HSE06 bands of the doped cell in VASP (64 atoms): 8,181 s on 32 vCPUs (AMD EPYC).", "HSE06 bands of the undoped cell in VASP (64 atoms): 7,605 s on 32 vCPUs (AMD EPYC)."]}